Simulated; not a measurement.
{"formula": "C6H6CaCl2N2O", "space_group": "Pc", "property": "Seebeck coefficient against doping and temperature", "of": {"carriers": "holes"}, "method": {"name": "Boltzmann equation at a constant relaxation time, on r²SCAN's bands with spin–orbit coupling and without rVV10", "program": "The DFT code and BoltzTraP2 26.3.1", "known_error": "In our only tests with gaps over 1 eV in r²SCAN, on three oxides and TiCoSb, whose gaps reach 2.2 eV, it fell short of all 14 measured coefficients, typically by a third. Our checks add no k-points between the lines that a note describes, so a value can occasionally be off by several times what they show, above all where many bands cross near an edge, as in a supercell."}, "notes": ["Each mass is that of one parabolic band with as many holes and the same conductivity or Seebeck coefficient.", "The values without an axis are for grains of all orientations side by side. In so low a symmetry the axes are the conductivity's principal ones, which are found anew at each doping and temperature.", "While one sign of carrier conducts, the coefficient depends on how the relaxation time changes with energy, and not on its length. The second set of values has scattering in proportion to the density of states, which in doped crystals missed measurements by more, nearly always falling short, and sometimes had the wrong sign.", "The highest power factor is sought among the dopings of 10¹⁷ to 10²¹ per cm³ that give the coefficient the carriers' own sign, and leave the Fermi level within 0.5 eV of the gap.", "Doping only moves the Fermi level in the static crystal's bands, which is crude at 10²¹ per cm³. Phonon drag and polarons are left out, and whether the crystal can be so doped or so heated isn't calculated.", "The remaining notes are on the crystal's structure and ground state.", "The gap in r²SCAN+rVV10 is typically 20 to 30% too narrow, by our tests."], "caution": "Some of these results are doubtful; see the notes after them.", "values": {"net_doping_per_cm3": [1e+18, 1e+19, 1e+20, 1e+21], "seebeck_coefficient_microvolt_per_K": {"300 K": [744, 546, 348, 152], "600 K": [808, 610, 412, 215], "900 K": [848, 650, 452, 255]}, "seebeck_coefficient_with_scattering_by_density_of_states_microvolt_per_K": {"300 K": [727, 529, 331, 138], "600 K": [800, 601, 403, 208], "900 K": [842, 644, 446, 249]}, "seebeck_coefficient_by_axis_microvolt_per_K": {"best conducting": {"300 K": [725, 527, 328, null], "600 K": [null, null, null, null], "900 K": [null, null, null, null]}, "second": {"300 K": [794, 596, 397, 190], "600 K": [831, 633, 434, 230], "900 K": [853, 654, 455, 252]}, "third": {"300 K": [770, 572, 375, 188], "600 K": [839, 641, 442, 245], "900 K": [873, 674, 476, 278]}}, "conductivity_over_relaxation_time_1e18_per_ohm_m_s": {"300 K": [0.0024, 0.024, 0.24, 2.1], "600 K": [0.0016, 0.016, 0.16, null], "900 K": [null, null, null, null]}, "conductivity_over_relaxation_time_by_axis_1e18_per_ohm_m_s": {"best conducting": {"300 K": [0.0051, 0.051, 0.5, null], "600 K": [null, null, null, null], "900 K": [null, null, null, null]}, "second": {"300 K": [0.0018, 0.018, 0.18, 1.8], "600 K": [0.0015, 0.015, 0.15, 1.4], "900 K": [0.0013, 0.013, 0.13, 1.2]}, "third": {"300 K": [0.00041, 0.0041, 0.04, 0.37], "600 K": [0.00034, 0.0034, 0.034, 0.33], "900 K": [0.0003, 0.003, 0.03, 0.29]}}, "fermi_level_below_the_valence_band_top_eV": {"300 K": [-0.18, -0.12, -0.06, 0.01], "600 K": [-0.4, -0.28, -0.16, -0.04], "900 K": [-0.64, -0.46, -0.28, -0.1]}, "conductivity_mass_in_electron_masses": {"300 K": [12, 12, 12, 14], "600 K": [18, 18, 18, null], "900 K": [null, null, null, null]}, "seebeck_mass_in_electron_masses": {"300 K": [7.0, 7.0, 6.9, 6.2], "600 K": [5.7, 5.7, 5.7, 5.5], "900 K": [5.2, 5.2, 5.2, 5.1]}, "highest_power_factor_over_relaxation_time_1e10_W_per_m_K2_s": {"300 K": 5.0, "600 K": null, "900 K": null}, "doping_at_that_power_factor_per_cm3": {"300 K": 6e+20, "600 K": null, "900 K": null}, "seebeck_coefficient_at_that_power_factor_microvolt_per_K": {"300 K": 190, "600 K": null, "900 K": null}, "gap_of_these_bands_eV": 3.95}, "structure": {"cell": {"a": 3.883, "b": 8.152, "c": 14.905, "beta": 98.07}, "sites": [["Ca", "2a", 0.004, 0.073, -0.0036], ["C", "2a", -0.0424, 0.4516, 0.3148], ["C", "2a", 0.0192, 0.2203, 0.7849], ["C", "2a", 0.0512, 0.4973, 0.7328], ["C", "2a", 0.0762, 0.3296, 0.7166], ["C", "2a", 0.152, 0.2593, 0.6295], ["C", "2a", 0.9078, 0.4307, 0.8789], ["O", "2a", 0.0848, 0.1125, 0.6121], ["N", "2a", 0.2874, 0.3566, 0.5717], ["N", "2a", 0.9439, 0.2692, 0.8654], ["H", "2a", 0.0411, 0.0894, 0.7742], ["H", "2a", 0.0942, 0.4123, 0.1823], ["H", "2a", 0.3587, 0.4747, 0.5855], ["H", "2a", 0.3495, 0.304, 0.5141], ["H", "2a", 0.8371, 0.4655, 0.9442], ["H", "2a", 0.9245, 0.3229, 0.3291], ["Cl", "2a", 0.4656, 0.1037, 0.4114], ["Cl", "2a", 0.5446, 0.2603, 0.0727]], "relaxed_in": "r²SCAN+rVV10", "starting_structure": "a measured one from the Crystallography Open Database"}, "ground_state": {"method": "r²SCAN+rVV10", "program": "dft", "energy_above_hull_meV_per_atom": 167, "magnetic_order": "none"}, "notes_on_the_results": {"notes": ["The holes are so heavy that they may hop rather than move in bands, which the calculation assumes.", "The bands have a gap of 3.95 eV, against a gap of 3.95 eV without spin–orbit coupling.", "The sums count the calculated bands' states within 1.2 eV of the band edges, with BoltzTraP2's limit on the Fermi function's argument (fd._FD_XMAX) set to 60. For the second set, our script finds the mean squared velocity at each energy in bins of 0.005 meV, on up to eight randomly shifted k-meshes.", "BoltzTraP2 interpolated the bands from 472 k-points that symmetry leaves distinct, and misses further points near the edges by about 1 meV. The crystal's lattice planes lie up to 14.8 Å apart, so each k-point near a band edge was put on a line of 16 across the zone, at right angles to those planes. As a check, the sums were repeated with lines of half as many, and with a Fourier series that is smoother from one line to the next, each time with other random shifts. That changes the given tables of Seebeck coefficients and conductivities by 5% or less, with a coefficient's size taken as at least 86 μV/K and at most 500. Any that it changes by over 5%, or doesn't give, is null, as is an axis's coefficient wherever its conductivity is. So is any mass or power factor that rests on one, or itself changes by over 10%, or whose best doping isn't settled."]}, "run_times": {"this_property": ["r²SCAN single point (36 atoms, 20 k-points): 21 s on 4 vCPUs (AMD EPYC).", "r²SCAN single point (36 atoms, 84 k-points): 21 s on 16 vCPUs (AMD EPYC).", "r²SCAN single point with band energies, 2 runs (36 atoms, 20 k-points): 19 s (bands at 34 k-points) and 37 s (bands at 82 k-points) on 16 vCPUs (AMD EPYC).", "r²SCAN+SOC single point with band energies, 2 runs (36 atoms, 20 k-points): 87 s (bands at 30 k-points) and 95 s (bands at 89 k-points) on 16 vCPUs.", "r²SCAN+SOC single point with band energies, 2 runs (36 atoms, 20 k-points): 8.8 min (bands at 200 k-points) and 12 min (bands at 199 k-points) on 16 vCPUs (Intel Xeon).", "BoltzTraP2, band interpolation and Boltzmann transport, 3 runs (36 atoms, 48 bands): from 44 s (240 irreducible k-points) to 86 s (472 irreducible k-points) on 4 vCPUs (AMD EPYC), summing to 3.5 min.", "Together these used 7.0 vCPU-hours."]}}